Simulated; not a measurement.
{"property": "XPS core-level shifts at a defect", "host": "4H-SiC", "formula": "SiC", "space_group": "P6_3mc", "defect": "Sc on a site of Si next to an interstitial H", "symbol": "Sc_Si–H_i(0)", "charge": 0, "series": ["Core-level shifts of Sc in 4H-SiC", "Core-level shifts of the host's atoms around a guest on a site of Si next to an interstitial H in 4H-SiC"], "method": "Every value is calculated by DFT, and not measured, in the plane-wave PAW program VASP 6.6.1. The cell has 160 sites, on a lattice from r²SCAN in our DFT code, with one mean-value k-point, a cutoff of 410 eV and the PAW files C, H, Sc_sv and Si_GW. The start is the lowest state of this charge in an earlier search of many sites, shapes and spins, in r²SCAN and HSE06. Its relaxation is in the meta-GGA r²SCAN, as a closed shell. That state's bonds, charges and core levels are used to choose at most three atoms, within 5.5 Å of the defect. On that structure, r²SCAN, the screened hybrid HSE06 and the GGA PBEsol give each one's binding energy as the difference of two total energies (ΔSCF), without and with a whole core hole. Its electron leaves the cell, the valence electrons relax, and the atoms and the other core electrons are held. The hole has no spin, and there is no spin–orbit coupling. Such an energy holds a constant of the PAW file, so only its shift is given, from a reference in the same supercell. Our own code aligns each cell with the perfect one by its far atoms' core levels, and takes out the potential of a charged defect's images, as Kumagai and Oba's point charges (Phys. Rev. B 89, 195205) in the crystal's calculated static permittivity. Bader charges are from critic2, with the smooth valence density summed in the whole density's basins, so they can differ from all-electron ones. The warm-ups start from neutral atoms' density, which in a charged cell draws a harmless warning from VASP's mixer (BRMIX).", "definitions": "A positive shift is to a higher binding energy. It's that between two peaks of one sample, with one Fermi level, in the limit of few defects. A defect that moves the Fermi level also moves all the peaks together, which isn't counted. A charged defect's own potential is counted, with no screening by free carriers or by a nearby defect of the other sign. The initial-state part is from the Kohn–Sham core level in the ground state, and the screening part is the rest, which is negative where the electrons screen the hole better than at the reference. The final state is the one that an SCF with a closed shell reached, and there are no satellites, widths or intensities. Few atoms lie beside a dilute defect, so a shift doesn't show that its peak could be seen. A small v is a vacancy.", "lab_check": "This method missed its lab check, whose mark was a mean miss of 25%. On 36 shifts of a host's atom with one or two known bonds changed, r²SCAN's mean miss was 0.63 eV, or 56% of the measured shifts' mean size (59% in HSE06 and 52% in PBEsol). Of the 34 that were measured at 0.3 eV or more, it gave 33 the right sign and 1 almost no shift, but it gave the smaller shift of Si–H in silicon the wrong sign. All are lines of O, C, Si, Ge or As, so no metal's line was checked, and none was measured at a lone defect in a bulk crystal. They are of the same bond at a surface, at an interface or in a film, where its strain, screening and charge differ. Our shift was too large in 13 of the 14 where our defect was charged (mostly O–H), and too small in 15 of the 22 where it was neutral. On 6 shifts between two forms of a guest, mostly in heavily doped or implanted samples, r²SCAN's mean miss was 2.55 eV (89%), with every sign right. Most of that miss is from two shifts in SiO₂ between forms of opposite charge, which it made about 2.5 times too large.", "known_error": "In our tests in r²SCAN, a cell about twice as large moved 35 shifts at 16 charged defects by a mean 0.02 eV (1.5% of their mean size) and at most 0.08, and 12 shifts at 6 neutral ones by a mean 0.04 eV (6%) and at most 0.15, at a deep defect in silicon. A cutoff of 600 eV with harder PAW files for the light elements moved 20 shifts by a mean 0.01 eV (0.7%). Like atoms' core levels in the perfect cells differ by up to 0.04 eV, and mostly by under 0.01, so a shift of under 0.1 eV means little. Searching 61 defects again, with three times the random moves, found a lower state at 7 of their 183 stable charges (4%).", "notes": ["H has no core level."], "lines": [{"line": "Sc 2p", "atom": "Sc1", "which": "the defect's own Sc", "neighbours_in_r²SCAN": "4 C at 2.10 to 2.16 Å", "Bader_charge_in_r²SCAN_e": 1.73, "against": "the line of Sc_Si(-1) in the same crystal", "shift_eV": {"r²SCAN": 1.07, "HSE06": 1.09, "PBEsol": 1.0}, "agreement_between_methods": "The three methods agree on the sign. They span 0.09 eV, or 9% of their mean size.", "parts_in_r²SCAN_eV": {"initial_state": 1.11, "screening": -0.04}, "alignment_and_images_included_in_r²SCAN_eV": 0.35, "reference_sites_in_r²SCAN": [{"neighbours": "4 C at 2.11 to 2.14 Å", "Bader_charge_e": 1.7}]}, {"line": "C 1s", "atom": "C3", "which": "a C that is bonded to H, and is on or near a site of its own, 1.1 Å from the nearest part of the defect", "neighbours_in_r²SCAN": "1 H at 1.08 Å, 3 Si at 1.90 to 1.91 Å and 1 Sc at 2.16 Å", "Bader_charge_in_r²SCAN_e": -2.19, "against": "the line of C on the same kind of site in the perfect crystal", "shift_eV": {"r²SCAN": 0.59, "HSE06": 0.59, "PBEsol": 0.52}, "shift_from_the_mean_line_of_all_its_sites_eV": {"r²SCAN": 0.57, "HSE06": 0.56, "PBEsol": 0.49}, "agreement_between_methods": "The three methods agree on the sign. They span 0.07 eV, or 12% of their mean size.", "parts_in_r²SCAN_eV": {"initial_state": 0.5, "screening": 0.09}, "alignment_and_images_included_in_r²SCAN_eV": 0.02, "reference_sites_in_r²SCAN": [{"is_this_atom's": true, "share": 0.5, "neighbours": "4 Si at 1.88 to 1.90 Å", "Bader_charge_e": -2.73, "shift_from_the_mean_eV": -0.03}, {"share": 0.5, "neighbours": "4 Si at 1.89 Å", "Bader_charge_e": -2.73, "shift_from_the_mean_eV": 0.03}]}, {"line": "C 1s", "atom": "C8", "which": "of the C at and around the defect, the one with the largest initial-state shift, which is on or near a site of its own, 2.1 Å from the nearest part of the defect", "neighbours_in_r²SCAN": "3 Si at 1.83 to 1.84 Å and 1 Sc at 2.11 Å", "Bader_charge_in_r²SCAN_e": -2.62, "against": "the line of C on the same kind of site in the perfect crystal", "shift_eV": {"r²SCAN": -0.92, "HSE06": -0.94, "PBEsol": -0.87}, "shift_from_the_mean_line_of_all_its_sites_eV": {"r²SCAN": -0.95, "HSE06": -0.96, "PBEsol": -0.89}, "agreement_between_methods": "The three methods agree on the sign. They span 0.07 eV, or 8% of their mean size.", "parts_in_r²SCAN_eV": {"initial_state": -0.85, "screening": -0.07}, "alignment_and_images_included_in_r²SCAN_eV": 0.02, "reference_sites_in_r²SCAN": [{"is_this_atom's": true, "share": 0.5, "neighbours": "4 Si at 1.88 to 1.90 Å", "Bader_charge_e": -2.73, "shift_from_the_mean_eV": -0.03}, {"share": 0.5, "neighbours": "4 Si at 1.89 Å", "Bader_charge_e": -2.73, "shift_from_the_mean_eV": 0.03}]}], "structure_in_r²SCAN": {"shape": "One Sc lies on a 4-fold site of Si, with 4 C at 2.10 to 2.16 Å. One H lies between the sites, with 1 C at 1.08 Å. Those two atoms are 3.24 Å apart. The site of Si that holds Sc is of kind 1 of 2, which has 4 C at 1.88 to 1.89 Å in the perfect crystal.", "largest_force_eV_per_Å": 0.01, "triplet_above_the_closed_shell_at_this_structure_and_k_point_eV": 2.94, "nearest_and_most_shifted_atoms": {"columns": "atom, x, y and z (Å from the defect's middle), Bader charge (e), and initial-state shift (eV; C 1s, Sc 2p and Si 2p) from its own site in the perfect crystal, or for one of the defect's own atoms from its reference", "rows": ["Sc1 -0.001 -1.532 0.529 +1.73 +1.11", "H2 0.001 1.532 -0.529 +0.08 –", "C3 0.003 0.529 -0.122 -2.19 +0.50", "Si4 0.001 0.143 -1.981 +2.73 +0.31", "Si5 1.634 1.086 0.690 +2.73 +0.32", "Si6 -1.630 1.080 0.692 +2.73 +0.30", "C7 1.706 -2.617 -0.034 -2.62 -0.84", "C8 -1.710 -2.624 -0.035 -2.62 -0.85", "C9 -1.569 2.835 0.042 -2.72 +0.09", "C10 1.571 2.846 0.042 -2.72 +0.12", "C11 0.001 -1.632 2.676 -2.63 -0.77", "Si12 -1.558 2.813 -1.871 +2.71 +0.14", "Si13 1.557 2.818 -1.871 +2.71 +0.15", "Si14 -0.001 3.712 0.670 +2.73 +0.13", "C15 1.555 1.033 -2.519 -2.73 +0.12", "C16 -1.552 1.030 -2.520 -2.73 +0.11", "C17 0.001 -1.659 -2.457 -2.73 +0.33"]}, "references": {"Sc_Si(-1)": "One Sc lies on a 4-fold site of Si, with 4 C at 2.11 to 2.14 Å. The site of Si that holds Sc is of kind 1 of 2, which has 4 C at 1.88 to 1.89 Å in the perfect crystal."}, "primitive_cell_Å": ["3.0779 0.0000 0.0000", "-1.5390 2.6655 0.0000", "0.0000 0.0000 10.0772"], "supercell_matrix": [[0, 4, 0], [2, -1, -1], [-5, -2, 0]], "nearest_image_Å": 12.3}, "run_times": ["r²SCAN relaxation in VASP, with core levels and a triplet's single point, 2 runs (160 to 161 atoms): 433 to 446 s each on 16 vCPUs (AMD EPYC).", "r²SCAN relaxation of the perfect cell in VASP, with core levels and Bader charges (160 atoms): 369 s on 16 vCPUs (AMD EPYC).", "r²SCAN single point in VASP, and its Bader charges in critic2, 3 runs (160 to 161 atoms): 141 to 228 s each on 16 vCPUs (AMD EPYC, Intel Xeon).", "r²SCAN single points without a core hole and with each, in VASP, from a semilocal warm-up, 3 runs (160 to 161 atoms): 752 to 1,779 s each on 16 vCPUs (AMD EPYC).", "HSE06 single point without a core hole, in VASP, from a semilocal warm-up, 3 runs (160 to 161 atoms): 411 to 651 s each on 16 vCPUs (AMD EPYC).", "HSE06 single point with a core hole, in VASP, from a semilocal warm-up, 6 runs (160 to 161 atoms): 544 to 1,023 s each on 16 vCPUs (AMD EPYC, Intel Xeon).", "PBEsol single points without a core hole and with each, in VASP, from a semilocal warm-up, 3 runs (160 to 161 atoms): 249 to 596 s each on 16 vCPUs (AMD EPYC).", "PBEsol single point without a core hole, in VASP, from a semilocal warm-up (160 atoms): 72 s on 16 vCPUs (AMD EPYC)."]}